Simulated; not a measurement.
{"formula": "Y3MnInS7", "space_group": "P6_3", "property": "band gap and magnetic moments under pressure", "method": {"name": "r²SCAN, from cells of slightly less and more volume with the shape and atoms relaxed, at 0 K", "program": "dft", "known_error": "In our tests of r²SCAN on nine mostly stiff crystals without moments, the gap's dE/d ln V was on average 1.0 eV from the measured one and its dE/dP 7 meV per GPa, though a soft crystal's error per GPa can be many times that, and those tests say nothing of a magnet's slopes."}, "notes": ["The remaining notes are on the crystal's structure and ground state.", "r²SCAN can choose the wrong magnetic order, or give one to a crystal that really has none."], "caution": "The crystal's structure or ground state is in some doubt; see the notes after the results.", "structure": {"cell": {"a": 9.745, "c": 6.328}, "sites": [["Y", "6c", 0.1522, 0.3783, 0], ["Mn", "2a", 0, 0, 0.3263], ["In", "2b", "1/3", "2/3", 0.4346], ["S", "2b", "1/3", "2/3", 0.8136], ["S", "6c", 0.0796, 0.5683, 0.25], ["S", "6c", 0.1078, 0.2408, 0.5964]], "relaxed_in": "r²SCAN", "starting_structure": "a guess, made by putting other elements into a known structure and scaling its cell"}, "values": {"gap_slope_with_pressure_meV_per_GPa": -33.1, "gap_slope_with_log_volume_eV": 1.84, "least_direct_gap_slope_with_log_volume_eV": 1.77, "log_moment_slope_with_log_volume": 0.13, "hydrostatic_bulk_modulus_GPa": 55.7}, "ground_state": {"method": "r²SCAN", "program": "dft", "energy_above_hull_meV_per_atom": 49, "band_gap_eV": 1.92, "magnetic_order": "antiferromagnetic"}, "notes_on_the_results": {"notes": ["With 2% less and more volume (steps of 0.02 in ln V), and the shape and atoms relaxed, in the same magnetic order, the pressure changes by +1.20 and −1.02 GPa, which is a bulk modulus of 55.7 GPa. Each 1% of volume changes a by 0.35% and c by 0.29%.", "The r²SCAN gap changes by −37 meV when squeezed and by +37 meV when stretched, so dE/d ln V is 1.84 eV and dE/dP is −33.1 meV per GPa.", "The least direct gap changes by −35 meV when squeezed and by +36 meV when stretched, so its dE/d ln V is 1.77 eV and its dE/dP is −31.9 meV per GPa.", "The integral of the spin density's size, which is 0.40 μB per atom, changes by −0.26% when squeezed and by +0.25% when stretched, so d ln m/d ln V is 0.13.", "The remaining notes are on the crystal's structure and ground state.", "Without a U, the gap in r²SCAN of a compound with moments on an open d shell can be several times too narrow."]}, "run_times": {"this_property": ["r²SCAN relaxation in a fixed cell, 7 runs (24 atoms, 96 k-points, spin-polarised): from 31 s (3 steps) to 2.4 min (4 steps) on 16 vCPUs, summing to 9.0 min.", "r²SCAN single point with band energies, 3 runs (24 atoms, 96 k-points, spin-polarised): from 30 s to 50 s (both of those: bands at 44 k-points) on 16 vCPUs, summing to 2.1 min.", "Together these used 3.0 vCPU-hours."]}}